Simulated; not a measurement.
{"formula": "Ta2NbS6", "space_group": "C2/m", "property": "Bader charges", "method": {"name": "r²SCAN+rVV10, with Bader's analysis of the density", "program": "our DFT code", "known_error": "In our tests on over 100 crystals, our DFT code's and VASP's mean charges of an element differed by 0.01 e in the median, and by about 0.3 e at most, in perchlorates, where our DFT code's match a calculation with all the electrons."}, "notes": ["A Bader charge is not an oxidation state: in a salt it's usually smaller, and in an alloy it also counts how the atoms share the space.", "Our own script averages the atoms' charges, and gives any maximum of the density on a bond between two like atoms of a non-metal or metalloid to those atoms.", "Electrons between the atoms, as in an electride, count as an atom's unless the density has a maximum there.", "The values leave out spin–orbit coupling."], "structure": {"cell": {"a": 15.726, "b": 3.374, "c": 7.167, "beta": 108.56}, "sites": [["Ta", "4i", 0.344, 0, 0.6858], ["Nb", "2a", 0, 0, 0], ["S", "4i", 0.1675, 0, 0.0775], ["S", "4i", 0.1719, 0, 0.5752], ["S", "4i", 0.5023, 0, 0.7453]], "relaxed_in": "r²SCAN+rVV10", "starting_structure": "a calculated one from the Alexandria database"}, "values": {"mean_charges_e": {"Ta": 2.03, "Nb": 1.68, "S": -0.96}, "mean_basin_volumes_Å3": {"Ta": 12.0, "Nb": 12.5, "S": 24.0}}, "ground_state": {"method": "r²SCAN+rVV10", "program": "our DFT code", "energy_above_hull_meV_per_atom": 20, "magnetic_order": "none"}, "run_times": {"this_property": ["Our DFT code, r²SCAN+rVV10 single point with Bader charges (9 atoms, 525 k-points): 11 s on 16 vCPUs (AMD EPYC)."]}}